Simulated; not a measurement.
{"formula": "NiCo16FeS16", "space_group": "P4/mmm", "property": "magnetic ground state among collinear orders", "method": {"name": "r²SCAN", "program": "dft", "known_error": "On metals of V to Ni other than oxides and halides in our tests, it told rightly whether a magnet has a net moment or is an antiferromagnet in 82 of 96, made strong magnets' net moments 14% too large on average, and gave moments to 13 of 22 that have no magnetic order. Its competing phases and elements may have used any of our builds. Put on one zero, their energies agreed within 0.13 meV per atom in nine of ten, but about one magnetic run in fifty ended in another state."}, "notes": ["The moments are spins alone, and a site's is that within a sphere whose radius is about 0.4 of its atom's shortest bond.", "A label such as Co1 counts that element's sites, in the structure's order.", "Plain r²SCAN's moments in the antiferromagnetic metals that we tested were about right where the measured ones are large, but 1 to 2 μB too high where those are about 2 μB or less. Plain r²SCAN also gives moments, small or large, to many metals that have no magnetic order."], "caution": "Some of these results are doubtful; see the notes after them.", "values": {"magnetic_order": "antiferromagnetic", "kind_of_order_is_decided_in_this_method": false, "net_moment_μB_per_formula_unit": 0.0, "site_moments_μB": {"Co1": [0.35, -0.35], "Co2": [0.4, -0.4]}, "list_of_orders": [{"order": "spins opposed in all of the Co1–Co1 pairs at 2.44 Å, none at 2.46 Å, 1/3 of the Co2–Co2 pairs at 2.47 Å, all at 3.39 Å, none at 7.25 Å and none at 7.27 Å", "energy_meV_per_magnetic_atom": -1.1}, {"order": "the ground state's order (spins opposed in all of the Co1–Co1 pairs at 2.44 Å, none at 2.46 Å, 1/3 of the Co2–Co2 pairs at 2.47 Å, none at 3.39 Å, all at 7.25 Å and none at 7.27 Å)", "energy_meV_per_magnetic_atom": -0.6}, {"order": "spins opposed in 1/3 of the Co2–Co2 pairs at 2.47 Å, all at 3.39 Å, none at 7.25 Å and none at 7.27 Å (0.4 μB on only half of the Co)", "energy_meV_per_magnetic_atom": -0.5}, {"order": "no moments", "energy_meV_per_magnetic_atom": 0}]}, "structure": {"cell": {"a": 6.89, "c": 9.754}, "sites": [["Ni", "1a", 0, 0, 0], ["Co", "8s", 0.2519, 0, 0.3748], ["Co", "8t", 0.2471, 0.5, 0.1274], ["Fe", "1d", 0.5, 0.5, 0.5], ["S", "2g", 0, 0, 0.2427], ["S", "2h", 0.5, 0.5, 0.2639], ["S", "4i", 0, 0.5, 0.2525], ["S", "4j", 0.2423, 0.2423, 0], ["S", "4k", 0.2637, 0.2637, 0.5]], "relaxed_in": "r²SCAN", "starting_structure": "a calculated one from the Materials Project"}, "ground_state": {"method": "r²SCAN", "program": "dft", "energy_above_hull_meV_per_atom": 72}, "notes_on_the_results": {"notes": ["By their coarse meshes of k-points, the list's energies can be several meV off.", "The magnetic order is undecided, since the lowest states are too close to rank with confidence. The values are for one of them. Spins are opposed in 1/3 of the Co1–Co1 pairs at 2.45 Å and in none of the Co2–Co2 pairs at 2.46 Å. The spins form alternating (001) layers, 2.5 Å apart. DFT often gives a metal weak moments that the real one lacks, so this one's may not be real.", "No state is clearly lower than this one, of those found from 56 collinear starts. The list's distances and energies, per Co, are from rougher runs with fewer k-points, on the structure relaxed from parallel spins. With the two compared states relaxed and with the full k-points, this state lies 1.0 meV per Co below the state without moments. The list leaves out further states, from −0.4 up."]}}